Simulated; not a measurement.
{"formula": "KCeSiS4", "space_group": "P2_1/m", "property": "vacancy", "of": {"defect": "Ce vacancy", "charge": 0}, "method": {"name": "r²SCAN+rVV10 supercell, relaxed in a fixed cell", "program": "dft", "known_error": "In 25 pure metals the vacancy's energy was 0.3 eV from the measured one on average and up to 1.1 eV off, and five vacancies other than O's in compounds with a gap were 0.2 to 1.1 eV too low; no alloy or metallic compound was checked, and of magnetic compounds only two oxides, whose O vacancies were 0.3 and 0.9 eV too high."}, "notes": ["Only the neutral defect was calculated, though in a crystal with a gap a charged one may cost less.", "The remaining notes are on the crystal's structure and ground state.", "r²SCAN leaves the 4f electron of trivalent Ce at the Fermi level, which can make an insulator a metal. A partly filled 4f shell has several states in r²SCAN, and a calculation can end in one that is up to 0.1 eV per atom above the lowest.", "r²SCAN+rVV10 can choose the wrong magnetic order, or give one to a crystal that really has none."], "caution": "Some of these results are doubtful; see the notes after them.", "structure": {"cell": {"a": 6.53, "b": 6.539, "c": 8.581, "beta": 107.59}, "sites": [["K", "2e", 0.2251, 0.25, 0.4336], ["Ce", "2e", 0.2651, 0.25, 0.9468], ["Si", "2e", 0.7112, 0.25, 0.8116], ["S", "2e", 0.8952, 0.25, 0.064], ["S", "2e", 0.9071, 0.25, 0.6575], ["S", "4f", 0.501, 0.0029, 0.2288]], "relaxed_in": "r²SCAN+rVV10", "starting_structure": "a measured one from the Crystallography Open Database"}, "values": {"formation_energy_with_its_atom_put_in_its_element_eV": null, "element_as": null, "change_of_net_moment_muB": null}, "ground_state": {"method": "r²SCAN+rVV10", "program": "dft", "energy_above_hull_meV_per_atom": 0, "magnetic_order": "ferromagnetic", "kind_of_order_is_decided_in_this_method": false}, "notes_on_the_results": {"notes": ["Those differ slightly, which adds to the error of any difference between the runs, and can by itself fail a check.", "Its energy isn't settled. The electrons or holes that it frees crowd the bands of so small a supercell, which can make its energy far too high. In a supercell of 84 atoms that repeats every 13.1 Å, the calculation gave 5.90 eV for the vacancy, against fcc Ce (space group Fm-3m). That is after 1.34 eV was taken off, by an estimate, for electrons or holes that crowd the bands. The vacancy is set against the supercell relaxed without it, which lies 0.16 eV under the undistorted crystal. The cell's net moment changed by −4.00 μB. A lone vacancy's energy in this crystal may be very different, so nothing here counts as a value. A learned potential (PET-OMat) gave DFT its first guess. Eight further starting structures for DFT had a new bond between two of the vacancy's anions, or one anion moved into the empty site. One of the first kind gave the lowest form, though those anions moved apart again. Its lead over the other forms may include the crystal's own gain.", "The remaining notes are on the crystal's structure and ground state.", "The magnetic order is undecided, since the lowest states are too close to rank with confidence.", "Beside the open 4f shell of trivalent Ce, the gap in r²SCAN+rVV10 usually opens at the 4f levels, and one of this size was typically a third of HSE06's in our tests."]}, "run_times": {"this_property": ["The learned potential PET-OMat, relaxations of a supercell with a vacancy (83 atoms, 1 defect position): 89 s on 16 vCPUs (AMD EPYC).", "r²SCAN+rVV10 relaxation in a fixed cell, 9 runs (9 k-points, spin-polarised): from 2.6 min (83 atoms, 4 steps) to 21 min (83 atoms, 26 steps) on 16 vCPUs (AMD EPYC), summing to 89 min.", "r²SCAN+rVV10 single point, 10 runs (spin-polarised): from 83 s (83 atoms, 9 k-points) to 14 min (84 atoms, 24 k-points) on 16 vCPUs, summing to 38 min.", "r²SCAN+rVV10 single point, 2 runs (14 atoms, spin-polarised): 39 s (54 k-points) and 73 s (144 k-points) on 16 vCPUs (AMD EPYC).", "r²SCAN+rVV10 single point, 3 runs (83 atoms, 9 k-points, spin-polarised): 75 min to 1.7 h each on 32 vCPUs (AMD EPYC), summing to 4.6 h.", "r²SCAN+rVV10 single point, with its SCF unconverged, 4 runs (83 atoms, spin-polarised): from 27 min (9 k-points) to 61 min (24 k-points) on 16 vCPUs (AMD EPYC), summing to 2.5 h.", "r²SCAN+rVV10 relaxation in a fixed cell, with its SCF unconverged, 3 runs (83 atoms, 9 k-points, spin-polarised): 26 to 33 min each on 16 vCPUs (AMD EPYC), summing to 85 min.", "r²SCAN+rVV10 relaxation in a fixed cell, 3 runs (83 atoms, 9 k-points, spin-polarised): from 3.3 h (8 steps) to 4.4 h (12 steps) on 32 vCPUs (AMD EPYC), summing to 12 h.", "r²SCAN+rVV10 single point, unfinished (83 atoms, 24 k-points, spin-polarised): 5.0 h on 32 vCPUs (AMD EPYC).", "Together these used 774 vCPU-hours.", "Its runs, timed or not, include those on the perfect crystal, but not any shared ones behind its element's energy."]}}